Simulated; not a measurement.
{"material": "perovskite CaHfO₃, as a (001) film at 0% biaxial strain", "wanted": "its permittivity, soft modes and gap, as a capacitor's dielectric", "series": ["perovskite CaMO₃, as a (001) film at 0% biaxial strain: M changes", "perovskite AHfO₃, as a (001) film at 0% biaxial strain: A changes", "perovskite CaHfO₃, as a (001) film under biaxial strain: the strain changes", "perovskite CaHfO₃, as a (hkl) film at 0% biaxial strain: the film's plane changes"], "method": "Plane-wave PAW DFT in VASP 6.6.1 (a patched build, r10), at 0 K and without spin, in a neutral periodic cell, Ca₄Hf₄O₁₂. It has a cutoff of 600 eV, mostly the GW potentials, a correction for Pulay stress, and 16 k-points, moved a quarter of a step off Γ. The learned potential PET-MAD searched for distortions from 34 shaken starts, in 2 orientations, and PBEsol relaxed its lowest minimum. Each functional relaxed the atoms and the lattice itself, and went on downhill wherever a vibration at Γ was unstable, alone or with a strain, whose stiffness was taken from the learned potential. So only distortions with this cell's period were tried. The film is a bulk cell with no surfaces, which can stretch and shear out of its plane. Its strain is counted from the stress-free cell's lattice in the same functional, made cubic at its own volume, and is positive in tension. Force constants are by central differences: along all 57 directions in PBEsol, and along the soft and polar ones (9 in r²SCAN+rVV10 and 10 in the LDA) in the others, with PBEsol's between the rest. Optical permittivities and Born charges are by perturbation theory, which VASP doesn't have for meta-GGAs. So each permittivity that is labelled r²SCAN+rVV10 has that functional's structure and forces, but PBEsol's optical part and Born charges on that structure. For fields of 1 MV/cm, the atoms are relaxed at fixed strain under the field's forces on their zero-field Born charges, with the symmetry that the field leaves. Gaps are on a finer mesh through Γ. A hybrid's is for the r²SCAN+rVV10 structure, as PBEsol's gap there plus the hybrid's change from it on a coarse mesh. The dielectric-dependent hybrid is PBE0 with its share of exact exchange set to 1 over PBEsol's mean optical permittivity there.", "definitions": "Permittivities are relative and at fixed strain, for one domain with classical ions at 0 K, and have no part from moving walls, hopping defects or carriers. a, b and c are the conventional axes of the ideal perovskite structure, as this cell deforms them. Where it shears them, values along a, b and c are along the three perpendicular directions that lie nearest to them. A mean is a third of the trace. A numerical range is for every force constant being 0.1 eV/Å² stiffer or softer, and a permittivity is given as over a value where a direction that carries a dipole is too flat to resolve. The permittivity between two fields is the change in electric displacement over the change in field, each applied to the relaxed cell. An axis's soft mode is the lowest transverse vibration that gives at least a tenth of the ions' permittivity along it, or else the one that gives most. Where several give about a tenth, a slight change in the forces can change which that is. Even with no strain, a film's plane can split equal vibrations, and so their share. Vibrations within 5 per cm of each other count as one. A negative frequency is an imaginary one. A polar distortion is one that allows a polarisation which the ions on their ideal sites wouldn't, and may be only a dopant's off-centring. Shifts are from the nearest ideal sites, less the anions' mean shift. Their polarisation has no part from the electrons, and includes that of the atoms that move around a dopant or vacancy, which isn't ferroelectricity. Space groups hold within 0.012 Å, and coordinations are Hoppe's effective ones. A cell's framework is the bonds of the cations on Hf's sites, up to 1.3 times each one's mean length. The cell counts as its phase while it keeps most of the ideal framework's bonds, gains few others, and keeps roughly its shape, so it may be tilted, distorted, or rebuilt around a dopant.", "known_errors": ["Against measurements, where the first method is judged by marks that were set beforehand. In these checks alone, a cell with any polar distortion counts as having a 1/ε of 0, since none of the measured crystals is ferroelectric.", "1/ε of zirconates, hafnates, scandates and like perovskites at room temperature, in r²SCAN+rVV10, PBEsol and the LDA: 22 values are off by a mean 10%, 13% and 11%, or with signs −2.5%, −8% and −2.3% (mark 20%). That passes.", "1/ε between undoped oxides or their axes, in r²SCAN+rVV10, PBEsol and the LDA: 20 changes are off by 23%, 24% and 26% of their mean size (mark 50%); the sign is right in 20, 20 and 20 of 20 (mark 80%). That passes. Scored again afterwards, with each polar cell's own permittivity: 20 changes are off by 24%, 26% and 26% of their mean size; the sign is right in 20, 19 and 20 of 20.", "Anatase's soft mode under strain, with no measurement on strained rutile, in r²SCAN+rVV10, PBEsol and the LDA: 3 changes are off by 113%, 121% and 62% of their mean size (mark 50%); the sign is right in 3, 3 and 3 of 3 (mark 100%). That misses.", "The permittivity in a field has no check against measurements for such oxides.", "Undoped oxides' soft modes at room temperature, in r²SCAN+rVV10, PBEsol and the LDA: 11 values are off by a mean 17%, 27% and 15%, or with signs −14%, −27% and −9% (mark 15%). That misses.", "Lattice constants from rutile to RuO₂, IrO₂ and SnO₂, in r²SCAN+rVV10, PBEsol and the LDA: 6 changes are off by 10%, 17% and 16% of their mean size (mark 20%); the sign is right in 6, 6 and 6 of 6 (mark 100%). That passes.", "Undoped oxides' lattice constants at room temperature, in r²SCAN+rVV10, PBEsol and the LDA: 12 values are off by a mean 0.2%, 0.3% and 1.2%, or with signs −0.2%, −0.3% and −1.2% (mark 0.5%). That passes.", "Undoped oxides' optical permittivity, which for the first method is PBEsol's on its structure, in r²SCAN+rVV10, PBEsol and the LDA: 7 values are off by a mean 15%, 16% and 15%, or with signs 15%, 16% and 15% (mark 10%). That misses.", "Undoped oxides' gaps, mostly optical ones, in HSE06, the dielectric-dependent hybrid, r²SCAN+rVV10, PBEsol and the LDA: 18 values are off by a mean 8%, 6%, 29%, 42% and 40%, or with signs −2.6%, 3.0%, −29%, −42% and −40% (mark 10%); 11 changes are off by 38%, 20%, 38%, 48% and 43% of their mean size (mark 50%); the sign is right in 10, 11, 10, 9 and 10 of 11 (mark 80%). That passes.", "A ferroelectric cell's permittivity is that of one frozen domain. So a dopant or strain that makes it more polar can lower it here, and yet raise it at room temperature, by bringing the Curie point nearer. No such permittivity has a check against measurements.", "A finer k-mesh moved a soft mode's force constant by up to 0.1 eV/Å² in rutile, anatase and SrTiO₃, which is about 3% of a permittivity of 100, and 30% of one of 1,000. Equivalent axes can differ by as much. Four cases were repeated whole on finer meshes, which moved their gaps by under 1%.", "In the first 63 repeats in Quantum ESPRESSO, with other potentials, PBEsol's 1/ε differed by a median 3%. Soft crystals differed more: KTaO₃'s permittivity was about 330 here and 2,500 there, and BaO's 109 and 75.", "The learned potential slightly favours polar forms. Of the first 135 cells that were searched again from another seed, two ended lower, by 1 and 4 meV per formula unit. "], "static_permittivity_normal_to_the_film": {"r²SCAN+rVV10": 23.5, "PBEsol": 25.6, "LDA": 23.9}, "static_permittivity_along_a_b_c": {"r²SCAN+rVV10": [23.2, 35.4, 23.5], "PBEsol": [25.3, 41.7, 25.6], "LDA": [23.6, 39.3, 23.9]}, "mean_static_permittivity": {"r²SCAN+rVV10": 27.4, "PBEsol": 30.9, "LDA": 28.9}, "optical_permittivity_along_a_b_c": {"PBEsol on the r²SCAN+rVV10 structure": [4.46, 4.39, 4.46], "PBEsol": [4.46, 4.39, 4.46], "LDA": [4.49, 4.42, 4.5]}, "normal to the film": {"static_permittivity's_numerical_range": {"r²SCAN+rVV10": [23.1, 23.8], "PBEsol": [25.1, 26.1], "LDA": [23.5, 24.3]}, "permittivity_between_fields_of_±1_MV_per_cm": {"r²SCAN+rVV10": 23.4, "PBEsol": 25.6, "LDA": 23.9}, "polarisation_gained_in_each_field_uC_per_cm2": {"r²SCAN+rVV10": [1.98, 1.98], "PBEsol": [2.18, 2.18], "LDA": [2.03, 2.03]}, "energy_stored_in_each_field_J_per_cm3": {"r²SCAN+rVV10": [0.98, 0.98], "PBEsol": [1.09, 1.09], "LDA": [1.02, 1.02]}}, "soft_mode_along_a_b_c_per_cm": {"r²SCAN+rVV10": [191, 91, 191], "PBEsol": [181, 85, 181], "LDA": [185, 87, 185]}, "its_share_of_the_ions'_permittivity": {"r²SCAN+rVV10": [0.25, 0.22, 0.25], "PBEsol": [0.26, 0.3, 0.26], "LDA": [0.26, 0.29, 0.27]}, "the_cell's_lowest_and_highest_optical_vibration_per_cm": {"PBEsol": [83, 791]}, "gap_eV": {"r²SCAN+rVV10": 5.05, "PBEsol": 4.45, "LDA": 4.43, "HSE06": 6.17, "dielectric-dependent hybrid": 6.69}, "dielectric-dependent_hybrid's_share_of_exact_exchange": 0.225, "space_group": {"r²SCAN+rVV10": "Pnma", "PBEsol": "Pnma", "LDA": "P2_1/m"}, "a_b_c_A": {"r²SCAN+rVV10": [3.976, 3.976, 3.98], "PBEsol": [3.974, 3.974, 3.978], "LDA": [3.938, 3.937, 3.942]}, "angles_deg": {"r²SCAN+rVV10": [90.0, 91.9, 90.0], "PBEsol": [90.0, 91.9, 90.0], "LDA": [90.0, 92.0, 90.0]}, "volume_per_formula_unit_A3": {"r²SCAN+rVV10": 62.89, "PBEsol": 62.79, "LDA": 61.07}, "mean_polar_shift_of_Hf_along_a_b_c_A": {"r²SCAN+rVV10": [0.0, 0.0, 0.0], "PBEsol": [0.0, 0.0, 0.0], "LDA": [0.0, 0.0, 0.0]}, "mean_angle_at_the_anions_that_join_octahedra_deg": {"r²SCAN+rVV10": 146.1, "PBEsol": 145.8, "LDA": 144.9}, "as_a_film": {"normal_along_a_b_c": [0.02, 0.0, 1.0], "mean_stress_in_the_plane_GPa": {"r²SCAN+rVV10": 0.1, "PBEsol": 0.1, "LDA": 0.1}, "energy_over_the_stress-free_cell_meV_per_formula_unit": {"r²SCAN+rVV10": 0.1, "PBEsol": 0.1, "LDA": 0.2}}, "what_explains_them_in_r²SCAN+rVV10": {"by_element": {"Ca": {"mean_bond_A": 2.443, "shortest_bond_A": 2.317, "coordination": 6.4, "largest_shift_A": 0.3, "mean_PBEsol_born_charge_along_a_b_c_e": [2.45, 2.36, 2.45]}, "Hf": {"mean_bond_A": 2.079, "shortest_bond_A": 2.075, "coordination": 6.0, "largest_shift_A": 0.0, "mean_PBEsol_born_charge_along_a_b_c_e": [5.63, 5.55, 5.63]}, "O": {"largest_shift_A": 0.62, "mean_PBEsol_born_charge_along_a_b_c_e": [-2.69, -2.64, -2.69]}}, "framework's_bonds": {"ideal": 24, "lost": 0, "new": 0}, "valence_edge": {"over_the_mean_potential_at_the_oxygen_cores_eV": 121.49, "elements'_shares": {"O": 0.94, "Hf": 0.05}}, "conduction_edge": {"over_the_mean_potential_at_the_oxygen_cores_eV": 126.54, "elements'_shares": {"Hf": 0.84, "Ca": 0.08, "O": 0.08}}}, "changes": {"from": "perovskite CaHfO₃, stress-free", "1000 over the mean static permittivity": {"r²SCAN+rVV10": -0.2, "PBEsol": -0.2, "LDA": -0.2, "methods_agree_on_the_sign": "too close to tell"}, "the gap, in eV": {"r²SCAN+rVV10": 0.0, "PBEsol": 0.0, "LDA": 0.01, "HSE06": 0.0, "dielectric-dependent hybrid": 0.0, "methods_agree_on_the_sign": "too close to tell"}}, "r²SCAN+rVV10_structure": {"cell_A": [[3.847, 0.0, 3.978], [-4.106, 0.0, 3.978], [0.0, -7.953, 0.0]], "fractional_positions": {"Ca": "0.0132 0.9489 0.5000; 0.9868 0.0511 0.0000; 0.4870 0.4489 0.5000; 0.5130 0.5511 0.0000", "Hf": "0.0000 0.5000 0.7500; 0.0000 0.5000 0.2500; 0.5000 0.0000 0.7500; 0.5000 0.0000 0.2500", "O": "0.8953 0.5389 0.5000; 0.1047 0.4611 0.0000; 0.1977 0.2005 0.6945; 0.6047 0.0386 0.5000; 0.1977 0.2005 0.3055; 0.3953 0.9614 0.0000; 0.3023 0.7005 0.6946; 0.3023 0.7005 0.3054; 0.6977 0.2995 0.8054; 0.8023 0.7995 0.8055; 0.6977 0.2995 0.1946; 0.8023 0.7995 0.1945"}}, "notes_on_the_results": {"doubts": ["The functionals end in different space groups, which adds to their differences."]}, "run_times": ["a search with the learned potential PET-MAD, 2 runs (20 atoms): 49 to 56 s each on 16 vCPUs (AMD EPYC, Intel Xeon).", "PBEsol relaxation in VASP, 4 runs (20 atoms): 111 to 194 s each on 16 vCPUs (AMD EPYC, Intel Xeon).", "PBEsol forces on displaced atoms in VASP, 5 runs (20 atoms): 459 to 761 s each on 16 vCPUs (AMD EPYC, Intel Xeon).", "r²SCAN+rVV10 relaxation in VASP, 2 runs (20 atoms): 677 to 703 s each on 16 vCPUs (AMD EPYC).", "PBEsol permittivity and Born charges by perturbation theory in VASP, 3 runs (20 atoms): 519 to 805 s each on 16 vCPUs (AMD EPYC).", "r²SCAN+rVV10 forces on displaced atoms in VASP, 5 runs (20 atoms): 477 to 726 s each on 16 vCPUs (AMD EPYC).", "r²SCAN+rVV10 relaxation under constant forces in VASP (20 atoms): 637 s on 16 vCPUs (AMD EPYC).", "r²SCAN+rVV10 levels on a fine mesh in VASP (20 atoms): 218 s on 16 vCPUs (Intel Xeon).", "PBEsol relaxation under constant forces in VASP (20 atoms): 182 s on 16 vCPUs (AMD EPYC).", "PBEsol levels on a fine mesh in VASP, 3 runs (20 atoms): 172 to 204 s each on 16 vCPUs (AMD EPYC).", "LDA relaxation in VASP, 2 runs (20 atoms): 209 to 231 s each on 16 vCPUs (AMD EPYC).", "LDA forces on displaced atoms in VASP, 4 runs (20 atoms): 153 to 644 s each on 16 vCPUs (AMD EPYC).", "LDA permittivity and Born charges by perturbation theory in VASP (20 atoms): 674 s on 16 vCPUs (AMD EPYC).", "LDA relaxation under constant forces in VASP (20 atoms): 152 s on 16 vCPUs (AMD EPYC).", "LDA levels on a fine mesh in VASP (20 atoms): 133 s on 16 vCPUs (Intel Xeon).", "HSE06 single point in VASP, 2 runs (20 atoms): 391 to 425 s each on 32 vCPUs (AMD EPYC).", "dielectric-dependent hybrid single point in VASP (20 atoms): 431 s on 32 vCPUs (AMD EPYC)."]}